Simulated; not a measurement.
{"formula": "Hg2CdS3", "space_group": "Cmc2_1", "property": "quasiparticle band gap", "method": {"name": "G₀W₀ from r²SCAN, without phonons or spin–orbit coupling, but for the values that name the coupling", "program": "dft", "known_error": "In our tests on 16 semiconductors with heavy atoms, none an oxide, G₀W₀ from r²SCAN missed the measured band gap by 0.2 eV on average without spin–orbit coupling, and by 0.13 with it."}, "notes": ["For the gap with spin–orbit coupling, each band edge is moved as the coupling moves it in r²SCAN.", "The DFT code gives the quasiparticle levels, and our own scripts extrapolate them in plane waves and k-points and interpolate them onto a denser mesh of k-points."], "values": {"band_gap_eV": 0.93, "gap_type": "direct", "valence_top_at": "Γ", "conduction_bottom_at": "Γ", "least_direct_gap_eV": 0.93, "numerical_error_eV": 0.08, "quasiparticle_weight_at_valence_top": 0.7, "quasiparticle_weight_at_conduction_bottom": 0.73, "gap_between_the_same_states_in_r²SCAN_eV": 0.46, "gap_between_the_same_states_with_bare_exchange_eV": 6.3, "band_gap_with_spin_orbit_eV": 0.89, "least_direct_gap_with_spin_orbit_eV": 0.89}, "structure": {"cell": {"a": 12.475, "b": 7.204, "c": 6.789}, "sites": [["Hg", "8b", 0.1667, 0.1674, 0], ["Cd", "4a", 0, 0.3338, 0.4987], ["S", "4a", 0, 0.3359, 0.1254], ["S", "8b", 0.1655, 0.1673, 0.6227]], "relaxed_in": "r²SCAN+rVV10", "starting_structure": "a calculated one from the Alexandria database"}, "ground_state": {"method": "r²SCAN+rVV10", "program": "dft", "energy_above_hull_meV_per_atom": 32, "band_gap_eV": 0.41, "band_gap_with_spin_orbit_eV": 0.37, "magnetic_order": "none"}, "notes_on_the_results": {"notes": ["G₀W₀ starts from r²SCAN without rVV10, whose gap on this structure is 0.45 eV.", "On 27 k-points, with the screening and the empty bands cut off at 100 eV, G₀W₀'s gap is an unconverged 0.71 eV. Extrapolating the mesh, from 8 and 27 points, changes that by +0.07 eV. Extrapolating the basis, by runs with harder PAW files and cutoffs of up to 260 eV on a coarser mesh, and by a remainder that is fitted to higher cutoffs in small cells, changes it by +0.15 eV. The numerical error is about ±0.08 eV, mostly from the k-mesh.", "With the coupling, r²SCAN's least direct gap is 0.42 eV. Its bands are taken not to be inverted, since the states on the gap's two sides don't exchange their weights on the elements."]}, "run_times": {"this_property": ["G₀W₀@r²SCAN quasiparticle energies with their ground state, 3 runs (12 atoms): from 34 s (6 k-points, 771 bands, 100 eV screening cutoff) to 53 s (6 k-points, 823 bands, 105 eV screening cutoff) on 4 vCPUs (AMD EPYC), summing to 2.1 min.", "G₀W₀@r²SCAN quasiparticle energies with their ground state, 2 runs (12 atoms): 33 s (3×3×3 k-mesh, 771 bands, 100 eV screening cutoff) and 50 s (6 k-points, 1,546 bands, 165 eV screening cutoff) on 16 vCPUs (AMD EPYC).", "G₀W₀@r²SCAN quasiparticle energies with their ground state (12 atoms, 6 k-points, 2,982 bands, 260 eV screening cutoff): 1.8 min on 60 vCPUs (Intel Xeon).", "r²SCAN+rVV10 single point with band energies (12 atoms, 96 k-points, bands at 9 k-points): 20 s on 4 vCPUs (AMD EPYC).", "r²SCAN single point, 2 runs (12 atoms): 14 s (36 k-points) and 30 s (120 k-points) on 4 vCPUs (AMD EPYC).", "r²SCAN single point with band energies (12 atoms, 96 k-points, bands at 92 k-points): 23 s on 16 vCPUs (AMD EPYC).", "r²SCAN single point with band energies (12 atoms, 96 k-points, bands at 4 k-points): 19 s on 4 vCPUs (AMD EPYC).", "r²SCAN+SOC single point with band energies, 2 runs (12 atoms, 60 k-points): 20 s (bands at 7 k-points) and 30 s (with a search for the band edges over many further k-points) on 16 vCPUs (AMD EPYC).", "r²SCAN single point with band energies (12 atoms, 60 k-points, bands at 7 k-points): 14 s on 4 vCPUs (AMD EPYC).", "Together these used 2.7 vCPU-hours."]}}